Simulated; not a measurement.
{"formula": "Ni3Rh7", "space_group": "C2/m", "property": "orbital make-up of the electronic states", "method": {"name": "r²SCAN, with Löwdin's projections of the states", "program": "our DFT code", "known_error": "In our tests on 61 crystals, our DFT code and VASP agreed within 0.05 eV on a centre and 1 point on a share nine times in ten, but another choice of orbitals often changes a share by 10 to 60% of itself, and typically moves a centre by 0.1 eV, or by 0.3 for an early metal's d and 0.7 for a metal's p."}, "notes": ["Our DFT code projects the states on free atoms' orbitals, made orthogonal by Löwdin's method, and our own script averages over energy, so counts and shares are approximate.", "A shell's centre is the mean energy of the middle 80% of its filled states, over all its element's atoms, and its marks are the means around their 10% and 90% points. Its count includes its share of the bonds, so a formally empty shell has one too.", "Energies are from the Fermi level, and states are counted down to −12 eV. A shell may have gaps between its marks, so its centre is a mean and needn't be a level. Weight in a distant band can pull a mark far out, and the centre too.", "Densities of states are of both spins, and are converged to about 5%, except beside narrow peaks and in dips. Those at the Fermi level are averaged over about 0.1 eV, so beside a steep edge they take in its tail.", "The rest of the states lies in shells that aren't named, such as most elements' outer s, or in no orbital, as between the atoms. Most metals' empty p shells aren't projected on, so their neighbours' counts and shares take in part of that weight.", "The remaining notes are on the crystal's structure and ground state.", "r²SCAN can give a metal moments that are too large, or that the real one lacks, and can choose the wrong order."], "structure": {"cell": {"a": 13.452, "b": 3.729, "c": 5.28, "beta": 101.45}, "sites": [["Ni", "2a", 0, 0, 0], ["Ni", "4i", 0.1998, 0, 0.5968], ["Rh", "2c", 0, 0, 0.5], ["Rh", "4i", 0.2009, 0, 0.1052], ["Rh", "4i", 0.3983, 0, 0.6997], ["Rh", "4i", 0.4002, 0, 0.1993]], "relaxed_in": "r²SCAN", "starting_structure": "a calculated one from the Alexandria database"}, "values": {"filled_shells": {"Ni 3d": {"electrons_per_atom": 8.7, "centre_eV": -2.23, "lower_mark_eV": -4.3, "upper_mark_eV": -0.7}, "Rh 4d": {"electrons_per_atom": 8.2, "centre_eV": -3.07, "lower_mark_eV": -5.4, "upper_mark_eV": -0.7}}, "states_at_the_fermi_level_per_eV_per_atom": 1.09, "mean_states_per_eV_per_atom_in_ranges_from_the_fermi_level": {"−1.5 to 0 eV": 1.52, "−0.3 to 0 eV": 1.07, "0 to 0.3 eV": 1.15, "0 to 1.5 eV": 0.92}, "shares_at_the_fermi_level_percent": {"Rh 4d": 71, "Ni 3d": 23, "the rest": 6}, "states_at_the_fermi_level_per_eV_per_atom_of_its_element": {"Ni 3d": 0.84, "Rh 4d": 1.1}}, "ground_state": {"method": "r²SCAN", "program": "our DFT code", "energy_above_hull_meV_per_atom": 31, "magnetic_order": "ferromagnetic"}, "notes_on_the_results": {"notes": ["Within 1.5 eV of the Fermi level the density of states, per eV and atom and averaged over about 0.1 eV, is highest (1.87) at −0.70 eV. Within 1.5 eV of the Fermi level it is lowest (0.32) at the upper end of that range."]}, "run_times": {"this_property": ["Our DFT code, r²SCAN single point with density of states (10 atoms, 700 k-points, 4,212-point k-mesh for the density of states, spin-polarised): 4.5 min on 16 vCPUs (Intel Xeon)."]}}